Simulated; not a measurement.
{"formula": "CuAlO2", "space_group": "R-3m", "property": "an insulator's onset of absorption, refractive index and limiting solar efficiency", "method": {"name": "an absorption spectrum, starting from the crystal as relaxed in r²SCAN", "program": "dft", "settings": {"gap": "G0W0", "wavelength": 589, "thickness": 500}, "run_in": "r²SCAN", "by_quantity": ["optical gap: r²SCAN with independent particles and G₀W₀'s gap, where absorption reaches 1 per μm; by direct transitions alone, 0.50 eV above the indirect gap", "band gap: G₀W₀ from r²SCAN", "birefringence: r²SCAN with independent particles and G₀W₀'s gap, at 589 nm; in size", "birefringence: r²SCAN with independent particles and G₀W₀'s gap, at long wavelengths; in size", "electronic permittivity: r²SCAN with independent particles and G₀W₀'s gap; a mean over directions", "refractive index: r²SCAN with independent particles and G₀W₀'s gap, at 589 nm; a mean over directions", "refractive index: r²SCAN with independent particles and G₀W₀'s gap, at long wavelengths; a mean over directions"], "in_general": "Direct transitions are summed as independent particles, usually on r²SCAN's bands, and all are moved by one shift, to the chosen method's least direct gap. Excitons, local fields, phonons and spin–orbit coupling are left out. G₀W₀'s gap includes the DFT code's correction for its incomplete basis. Abbe numbers are typically a quarter too high, and absorption near the edge is often only half the measured. The DFT code gives the shifted dielectric function and the gap's transitions, from few k-points, since it interpolates by k·p theory. Our own scripts work out the absorption, indices, Kane energy and a film's limiting efficiency under NREL's ASTM G173 spectrum.", "caveats": ["A shift to G₀W₀'s gap, with no excitons to draw the absorption back down, tends to make the index and its dispersion too low, most where the gap is wide."]}, "notes": ["A shift to G₀W₀'s gap, with no excitons to draw the absorption back down, tends to make the index and its dispersion too low, most where the gap is wide. Our tests of the index and the Abbe number were with HSE06's gap."], "caution": "Some of these results are doubtful; see the notes after them.", "values": {"photon_energy_at_which_absorption_reaches_1_per_μm_in_eV": "3.92 (by direct transitions alone, 0.50 eV above the indirect gap)", "height_of_the_onset_of_absorption_above_the_band_gap_in_eV": 0.5, "Kane_energy_of_the_transition_across_the_least_direct_gap_in_eV": 3.05, "spread_of_the_onset_of_absorption_between_polarisations_in_eV": 0.06, "absorption_coefficient_at_589_nm_in_per_μm": 0, "limiting_solar_efficiency_of_a_film_500_nm_thick_in_%": 0.1, "refractive_index_at_589_nm": 2.25, "refractive_index_at_589_nm_if_that_lies_below_the_direct_gap": 2.25, "long-wave_refractive_index_by_independent_particles": 2.15, "electronic_permittivity_by_independent_particles": 4.62, "birefringence_at_589_nm": 0.375, "birefringence_at_589_nm_if_that_lies_below_the_direct_gap": 0.375, "long-wave_birefringence_by_independent_particles": 0.285, "Abbe_number": 14.1, "band_gap_by_G₀W₀_to_which_the_spectrum_is_moved_in_eV": 3.41}, "structure": {"cell": {"a": 2.845, "c": 16.943}, "sites": [["Cu", "3a", 0, 0, 0], ["Al", "3b", 0, 0, 0.5], ["O", "6c", 0, 0, 0.1098]], "relaxed_in": "r²SCAN", "starting_structure": "a calculated one from the Materials Project"}, "notes_on_the_results": {"notes": ["Optical spectrum by independent particles, in the DFT code with r²SCAN, without excitons, local fields, phonons or spin–orbit coupling. Every transition is moved up by 1.06 eV, which makes the least direct gap the same as in G₀W₀ from r²SCAN, 3.92 eV. The band gap in G₀W₀ from r²SCAN is 3.41 eV, and without phonons nothing is absorbed between the two.", "The transition across r²SCAN's least direct gap, at a point near k = (0.46, 0, 1.02), is allowed: its Kane energy 2|p|²/m is 3.05 eV, as a mean over polarisations (4.5 across c and 0.07 along c).", "Averaged over polarisations, absorption reaches 1 per μm (10⁴ cm⁻¹) at 3.92 eV, which is 0.50 eV above the band gap of 3.41 eV, and 10 per μm at 3.94 eV. At 589 nm (2.10 eV) there is none.", "The polarisations' onsets lie close together: their spread, from where one reaches 1 per μm to where all do, is 0.06 eV.", "Up to 11 eV, the mean ε₂ has peaks of 7.9 at 5.3 eV, 2.3 at 8.0 eV and 1.4 at 9.6 eV.", "With the ions held, the mean permittivity is 4.62 in the static limit, for a long-wave index of 2.15 and a birefringence of 0.285. At 589 nm the mean refractive index is 2.25 (2.37 across c and 2.00 along c), with a birefringence of 0.375. The mean index rises by 0.0889 from 656 to 486 nm, for an Abbe number of 14.1.", "So wide a gap takes little sunlight: a film 500 nm thick would have a limiting efficiency of 0.1%.", "The compact d levels of Cu converge very slowly with the basis in GW, so where they form a band edge, the gap rests on the DFT code's correction for that basis, and may be off by a few tenths of an eV."], "on_the_method": {"caveats": ["The compact d levels of Cu converge very slowly with the basis in GW, so where they form a band edge, the gap rests on the DFT code's correction for that basis, and may be off by a few tenths of an eV."]}}, "run_times": {"this_calculation": ["G₀W₀@r²SCAN quasiparticle energies with their ground state, 2 runs (4 atoms, 107 bands, 100 eV screening cutoff): 7 s (128 k-points) and 13 s (256 k-points) on 4 vCPUs (AMD EPYC).", "G₀W₀@r²SCAN quasiparticle energies without the basis correction, with their ground state (4 atoms, 256 k-points, 107 bands, 100 eV screening cutoff): 23 s on 4 vCPUs (Intel Xeon).", "G₀W₀@r²SCAN quasiparticle energies with the basis correction, with their ground state (4 atoms, 256 k-points, 88 bands, 100 eV screening cutoff): 27 s on 4 vCPUs (Intel Xeon).", "r²SCAN single point with band energies (4 atoms, 256 k-points, bands at 31 k-points): 5 s on 4 vCPUs (AMD EPYC).", "r²SCAN single point with independent-particle optics, 2 runs (4 atoms, 400 k-points): 4 s (1 k-point for the optics, 7 empty bands) and 23 s (11 empty bands, k·p interpolation between the k-points) on 4 vCPUs.", "Together these used 6.8 vCPU-minutes."]}}